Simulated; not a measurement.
{"film": "borophosphosilicate glass with three B and two P to 14 Si", "guest": "Ba", "method": "Plane-wave PAW DFT in our DFT code, at Γ, in fixed periodic cells with one added atom of the guest. Many starts were proposed by a learned potential, and r²SCAN found every structure here, with a cutoff of 330 eV, coarse grids and a held total spin. Energies are single points at those structures, with a free spin and the program's search for lower electronic states, in r²SCAN, r²SCAN+rVV10 and PBEsol at 570 eV, and in HSE06 and DD-PBE0 at 510 eV. (The cutoffs are smooth, and the program's warnings quote their upper ends, 10% higher.) Another method may prefer another site, spin or path than r²SCAN's. DD-PBE0 is PBE0 with 1/ε∞ of exact exchange, here 0.46. A full shell with a wide gap was tested for a magnetic state only in r²SCAN. There is no spin–orbit coupling, and no thermal or zero-point term. A cell's highest filled and lowest empty Kohn–Sham levels are given where they lie at the guest, shifted for its images, which can put them outside the gap.", "cells": "The film is modelled by 5 periodic cells, with no surface, which were chosen from 12 for a low energy and a wide gap. Each was built from chosen groups, with no dangling bond, by Wooten, Winer and Weaire's bond switching on our own rough springs, at a chosen 2.18 g/cm³, so its chemistry is assumed, and a deposited film has more defects. The learned potential PET-MAD-S 1.6 then relaxed each, with or without a brief anneal, and kept whichever of 40 or more local disturbances lowered it, and r²SCAN+rVV10 relaxed it to zero stress. This record uses 2 of them.", "check_against_measurements": "We found no measured energy of solution or charge level to check these against. Ten ions' bonds in silica, two silicate glasses and As₂Se₃ were a mean of 3.7% from those in X-ray absorption, and mostly too long, which missed our mark of 3%. The measured ions have compensating charges nearby, which these lack, and six are in a glass of another composition.", "known_errors": "Cells scatter by a median 0.14 eV, and in 10 trials another seed's first search moved the stablest energy by a mean of 0.15 eV (each about 6% of a typical one), and at worst by 0.65 eV. In cells four times as large, 9 energies at charge +1 moved by a mean of 0.02 eV (about 1%), 16 at +2 by 0.10 eV (2%), and 10 at higher charges by 0.25 eV (5%), and at worst by 0.53 eV. About a tenth of charged sites have a potential that is centred away from the guest, and can be further off. VASP's r²SCAN, at the same structures, differed from 21 energies of solution by a mean of 0.04 eV (1.5%). A search twice as hard found a site over 0.1 eV lower for 16 of 81 charges, and ended that much higher for 3. Real films have rarer and deeper sites, and other defects, than a few small cells do, and their density may differ.", "film_alone": {"atoms_in_a_cell": {"Si": 28, "B": 6, "P": 4, "O": 75}, "density_g_per_cm3": 2.26, "r²SCAN_permittivity_at_Γ_as_a_median_of_three_cells": {"static": 3.95, "optical": 2.19}, "gap_at_Γ_eV": {"r²SCAN": 5.89, "r²SCAN+rVV10": 5.76, "PBEsol": 5.25, "HSE06": 7.01, "DD-PBE0": 9.91}}, "definitions": "An energy of solution is that of moving one atom from its own crystal (bcc Ba, relaxed in each semilocal method on a dense mesh), or from the vacuum, to the lowest site found in a cell. Any electrons go to or from the middle of that method's gap. A real contact sets another Fermi level, and each eV higher adds the charge × 1 eV, so a negative energy needn't mean that the metal dissolves. A charge is the whole cell's, and needn't be the guest's oxidation state. Its images are corrected by Kumagai and Oba's scheme. Charges from 0 to +2 were tried. A learned potential relaxed over 100 starts in a cell, in its voids and its bonds, and at each charge r²SCAN relaxed the lowest few and some others. The guest replaces no atom, so a slow reaction with the film could end lower. A charge has values only if r²SCAN leaves no loose electron, hole or spin in the film in at least half of the cells, though the film's own bonds may take up or give a pair of electrons. A level under 0 or over the gap lies in a band. Two of the film's atoms count as bonded up to 0.33 Å over their covalent radii's sum, unless both are Si, Ge, B or P and they share two or more N, O or C neighbours. A bond is listed as broken or made only if their distance also changes by over 0.5 Å, and a metal's contacts with metals, Si or Ge aren't listed.", "stablest_charge_at_mid-gap": {"r²SCAN": "+2", "r²SCAN+rVV10": "+2", "PBEsol": "+2", "HSE06": "+2", "DD-PBE0": "+2"}, "its_mean_energy_of_solution_eV": {"from_its_crystal": {"r²SCAN": -3.5, "r²SCAN+rVV10": -3.83, "PBEsol": -3.16}, "from_the_free_atom": {"r²SCAN": -5.51, "r²SCAN+rVV10": -6.03, "PBEsol": -5.28, "HSE06": -5.56, "DD-PBE0": -6.48}}, "references'_moments_μB": {"an_atom_of_its_crystal": {"r²SCAN": 0.0, "r²SCAN+rVV10": 0.1, "PBEsol": 0.0}}, "mean_charge_levels_over_the_valence_edge_eV": {"r²SCAN": {"+2/0": 3.24}, "r²SCAN+rVV10": {"+2/0": 3.22}, "PBEsol": {"+2/0": 2.85}, "HSE06": {"+2/0": 4.13}, "DD-PBE0": {"+2/0": 6.05}}, "methods_agree_on": {"the_stablest_charge": true, "the_sign_from_its_crystal": true, "the_sign_from_the_free_atom": true}, "by_charge": {"0": {"mean_from_its_crystal_eV": {"r²SCAN": -2.92, "r²SCAN+rVV10": -3.15, "PBEsol": -2.71}, "mean_from_the_free_atom_eV": {"r²SCAN": -4.93, "r²SCAN+rVV10": -5.35, "PBEsol": -4.83, "HSE06": -4.32, "DD-PBE0": -4.29}, "r²SCAN_lowest_sites": {"cell 1": {"from_its_crystal_eV": -3.16, "film's_bonds_changed": {"broken": {"P–O": 1}, "made": {"B–O": 1}}, "neighbours_Å": "O 2.47, O 2.81, O 2.83, O 2.85, O 3.06, O 3.18, O 3.27, O 3.36", "guest's_Bader_charge_e": 1.72, "cell's_moment_μB": 0, "highest_filled_level": {"over_the_film's_valence_edge_eV": 1.79, "share_on_the_guest": 0.01}, "atoms_within_3.6_Å_of_the_guest_xyz": "O 2.12 0.18 -1.25; O 2.53 0.36 1.17; O -0.99 2.20 1.48; O -0.80 2.61 -0.83; O -0.29 -0.98 2.88; O -2.70 -1.69 0.06; B -0.77 3.10 0.50; O -2.44 0.99 -1.94; O -1.42 -2.18 -2.13; P 3.35 0.52 -0.39; O -2.70 -0.44 2.17"}, "cell 2": {"from_its_crystal_eV": -2.69, "film's_bonds_changed": {"broken": {"P–O": 1}}, "neighbours_Å": "O 2.36, O 2.43, O 2.56, O 2.93, O 2.94, O 3.05", "guest's_Bader_charge_e": 1.66, "cell's_moment_μB": 0, "highest_filled_level": {"over_the_film's_valence_edge_eV": 2.38, "share_on_the_guest": 0.02}, "atoms_within_3.6_Å_of_the_guest_xyz": "O 1.62 0.57 -1.62; O -0.96 2.10 -0.77; O -0.82 -1.39 -2.00; O -1.05 0.60 2.67; O 0.54 -1.45 2.50; O -2.74 -1.06 0.83; Si -0.64 -0.79 3.42"}}}, "+1": {"mean_from_its_crystal_eV": {"r²SCAN": -2.35, "r²SCAN+rVV10": -2.64, "PBEsol": -2.09}, "mean_from_the_free_atom_eV": {"r²SCAN": -4.36, "r²SCAN+rVV10": -4.84, "PBEsol": -4.21, "HSE06": -3.99, "DD-PBE0": -4.38}, "r²SCAN_lowest_sites": {"cell 1": {"from_its_crystal_eV": -2.31, "charge_correction_in_that_eV": 0.54, "film's_bonds_changed": "none", "neighbours_Å": "O 2.54, O 2.55, O 2.65, O 2.81, O 2.96, O 3.02, O 3.40", "guest's_Bader_charge_e": 1.73, "cell's_moment_μB": 1.0, "guest's_Hirshfeld_moment_μB": 0.01, "atoms_within_3.6_Å_of_the_guest_xyz": "O 0.85 -2.38 0.27; O -0.11 0.76 -2.43; O 1.02 1.67 1.79; O 0.40 2.75 -0.34; O -1.34 2.26 1.35; O -1.44 -2.02 -1.72; Si 0.16 3.08 1.39; O 3.24 0.47 -0.89; O 2.26 -0.34 2.57"}, "cell 2": {"from_its_crystal_eV": -2.39, "charge_correction_in_that_eV": 0.54, "film's_bonds_changed": {"broken": {"P–O": 1}}, "neighbours_Å": "O 2.54, O 2.56, O 2.56, O 2.79, O 2.95, O 2.99, O 3.40", "guest's_Bader_charge_e": 1.71, "cell's_moment_μB": 1.0, "guest's_Hirshfeld_moment_μB": 0.01, "highest_filled_level": {"over_the_film's_valence_edge_eV": 1.7, "share_on_the_guest": 0.01}, "lowest_empty_level": {"over_the_film's_valence_edge_eV": 3.91, "share_on_the_guest": 0.01}, "atoms_within_3.6_Å_of_the_guest_xyz": "O -0.97 2.12 -1.02; O -1.08 -1.03 -2.08; O 1.23 0.99 -2.02; O 0.02 -1.20 2.52; O -2.82 -0.68 0.54; O -1.27 1.03 2.50; P -0.31 2.39 -2.34; O -1.63 -2.96 0.33; Si -1.13 -0.37 3.34"}}}, "+2": {"mean_from_its_crystal_eV": {"r²SCAN": -3.5, "r²SCAN+rVV10": -3.83, "PBEsol": -3.16}, "mean_from_the_free_atom_eV": {"r²SCAN": -5.51, "r²SCAN+rVV10": -6.03, "PBEsol": -5.28, "HSE06": -5.56, "DD-PBE0": -6.48}, "r²SCAN_lowest_sites": {"cell 1": {"from_its_crystal_eV": -3.63, "charge_correction_in_that_eV": 1.83, "film's_bonds_changed": "none", "neighbours_Å": "O 2.56, O 2.60, O 2.88, O 2.88, O 2.92, O 2.99, O 3.25", "guest's_Bader_charge_e": 1.75, "cell's_moment_μB": 0, "atoms_within_3.6_Å_of_the_guest_xyz": "O 0.55 -2.46 0.44; O -1.07 1.25 -2.01; O 0.35 1.91 2.12; O -1.85 -1.77 -1.33; O 2.84 0.58 -0.38; O 1.34 2.43 -1.12; O 0.35 -1.93 -2.58; O -2.00 2.40 1.40; O 1.66 0.01 3.01; O 2.70 -1.74 -1.63"}, "cell 2": {"from_its_crystal_eV": -3.38, "charge_correction_in_that_eV": 1.82, "film's_bonds_changed": "none", "neighbours_Å": "O 2.55, O 2.63, O 2.71, O 2.91, O 2.98, O 3.12, O 3.24, O 3.25", "guest's_Bader_charge_e": 1.74, "cell's_moment_μB": 0, "atoms_within_3.6_Å_of_the_guest_xyz": "O -1.21 -0.74 -2.12; O -0.78 2.36 -0.87; O -0.18 -1.06 2.49; O -2.83 -0.41 0.55; O 0.75 1.41 -2.52; O -1.27 1.27 2.56; O 2.08 -2.48 -0.02; O -1.75 -2.72 0.26; P -0.13 2.67 -2.16; Si -1.26 -0.17 3.33"}}}}, "doubts": ["Some of these results are doubtful; see the notes after them."], "notes_on_the_results": {"doubts": ["At charge +1 in cell 1, in r²SCAN, r²SCAN+rVV10, PBEsol and HSE06, an electron lies in the film, away from the guest.", "At charge +1 in cell 1, in DD-PBE0, much of the spin lies in the film, away from the guest."]}, "run_times": ["the guest's starting places, by geometry alone, 2 runs: 11 to 12 s each on 4 vCPUs (AMD EPYC 9755).", "relaxations with a learned potential, and not DFT, 12 runs (114 atoms): 3 to 26 s each on one shared H100.", "relaxations at each charge, in r²SCAN at the searches' cutoff, in our DFT code, 2 runs (114 atoms): 63 to 88 s each on one H100.", "single points in r²SCAN, then r²SCAN+rVV10, then PBEsol, with the search for lower states, in our DFT code, 8 runs (113 to 114 atoms): 68 to 319 s each on 8 vCPUs (AMD EPYC, AMD EPYC 9755, Intel Xeon).", "single points in HSE06, then DD-PBE0, with the search for lower states, in our DFT code, 2 runs (113 atoms): 15 to 17 s each on one H200.", "single points in HSE06, then DD-PBE0, with the search for lower states, in our DFT code, 6 runs (114 atoms): 15 to 51 s each on one H100.", "relaxations of the film with the guest taken out, in r²SCAN at the searches' cutoff, in our DFT code, 2 runs (113 atoms): 287 to 413 s each on 4 vCPUs (AMD EPYC 9755).", "single points in r²SCAN, with the search for lower states, in our DFT code, 2 runs (113 atoms): 101 to 121 s each on 8 vCPUs (AMD EPYC 9755).", "the free atom in r²SCAN, in our DFT code (1 atoms): 441 s on 8 vCPUs (AMD EPYC).", "the free atom in r²SCAN+rVV10, in our DFT code (1 atoms): 303 s on 8 vCPUs (AMD EPYC).", "the free atom in PBEsol, in our DFT code (1 atoms): 15 s on 8 vCPUs (AMD EPYC).", "the free atom in HSE06, in our DFT code (1 atoms): 33 s on 8 vCPUs (AMD EPYC).", "the free atom in DD-PBE0, in our DFT code (1 atoms): 110 s on 8 vCPUs (AMD EPYC 9755).", "the guest's own crystal, relaxed in r²SCAN, in our DFT code (1 atoms): 53 s on 8 vCPUs (AMD EPYC).", "the guest's own crystal, relaxed in r²SCAN+rVV10, in our DFT code (1 atoms): 241 s on 8 vCPUs (AMD EPYC).", "the guest's own crystal, relaxed in PBEsol, in our DFT code (1 atoms): 17 s on 8 vCPUs (AMD EPYC)."]}